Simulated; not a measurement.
{"material": "Ruddlesden–Popper Sr₅Ti₄O₁₃ with 1 Ca for Sr in 2 formula units, stress-free", "wanted": "its permittivity, soft modes and gap, as a capacitor's dielectric", "series": ["Ruddlesden–Popper Sr₅Ti₄O₁₃ with 1 M for Sr in 2 formula units, stress-free: M changes", "Ruddlesden–Popper Sr₅Ti₄O₁₃ with n times 1 Ca for Sr, in the lowest arrangement found, stress-free: the share changes"], "method": "Plane-wave PAW DFT in VASP 6.6.1 (a patched build, r10), at 0 K and without spin, in a neutral periodic cell, Sr₉CaTi₈O₂₆. It has a cutoff of 600 eV, mostly the GW potentials, a correction for Pulay stress, and 16 k-points, moved a quarter of a step off Γ. The learned potential PET-MAD relaxed all 3 distinct arrangements of the added and missing atoms. It then searched for distortions from 40 shaken starts, and PBEsol relaxed its lowest 3 minima and went on from the lowest. Each functional relaxed the atoms and the lattice itself, and went on downhill wherever a vibration at Γ was unstable, alone or with a strain, whose stiffness was taken from the learned potential. So only distortions with this cell's period were tried. Force constants are by central differences: along all 129 directions in PBEsol, and along the soft and polar ones (31 in r²SCAN+rVV10 and 32 in the LDA) in the others, with PBEsol's between the rest. Optical permittivities and Born charges are by perturbation theory, which VASP doesn't have for meta-GGAs. So each permittivity that is labelled r²SCAN+rVV10 has that functional's structure and forces, but PBEsol's optical part and Born charges on that structure. For fields of 1 MV/cm, the atoms are relaxed at fixed strain under the field's forces on their zero-field Born charges, with the symmetry that the field leaves. Gaps are on a finer mesh through Γ. A hybrid's is for the r²SCAN+rVV10 structure, as PBEsol's gap there plus the hybrid's change from it on a coarse mesh. The dielectric-dependent hybrid is PBE0 with its share of exact exchange set to 1 over PBEsol's mean optical permittivity there.", "definitions": "Permittivities are relative and at fixed strain, for one domain with classical ions at 0 K, and have no part from moving walls, hopping defects or carriers. a, b and c are the conventional axes of the ideal Ruddlesden–Popper structure, as this cell deforms them. Where it shears them, values along a, b and c are along the three perpendicular directions that lie nearest to them. A mean is a third of the trace. A numerical range is for every force constant being 0.1 eV/Å² stiffer or softer, and a permittivity is given as over a value where a direction that carries a dipole is too flat to resolve. The permittivity between two fields is the change in electric displacement over the change in field, each applied to the relaxed cell. An axis's soft mode is the lowest transverse vibration that gives at least a tenth of the ions' permittivity along it, or else the one that gives most. Where several give about a tenth, a slight change in the forces can change which that is. A negative frequency is an imaginary one. A polar distortion is one that allows a polarisation which the ions on their ideal sites wouldn't, and may be only a dopant's off-centring. Shifts are from the nearest ideal sites, less the anions' mean shift. Their polarisation has no part from the electrons, and includes that of the atoms that move around a dopant or vacancy, which isn't ferroelectricity. Space groups hold within 0.012 Å, and coordinations are Hoppe's effective ones. A cell's framework is the bonds of the cations on Ti's sites, up to 1.3 times each one's mean length. The cell counts as its phase while it keeps most of the ideal framework's bonds, gains few others, and keeps roughly its shape, so it may be tilted, distorted, or rebuilt around a dopant.", "known_errors": ["Against measurements, where the first method is judged by marks that were set beforehand. In these checks alone, a cell with any polar distortion counts as having a 1/ε of 0, since none of the measured crystals is ferroelectric.", "1/ε of titanates and KTaO₃ at room temperature, in r²SCAN+rVV10, PBEsol and the LDA: 5 values are off by a mean 46%, 61% and 32%, or with signs −43%, −61% and −12% (mark 20%). That misses. Scored again afterwards, with each polar cell's own permittivity: 5 values are off by a mean 36%, 42% and 32%, or with signs −33%, −41% and −12%.", "1/ε of rutile, titanates and BaZrO₃ under 50 K, in r²SCAN+rVV10, PBEsol and the LDA: 6 values are off by a mean 32%, 49% and 31%, or with signs −27%, −49% and −2.7% (mark 20%). That misses.", "1/ε between undoped oxides or their axes, in r²SCAN+rVV10, PBEsol and the LDA: 20 changes are off by 23%, 24% and 26% of their mean size (mark 50%); the sign is right in 20, 20 and 20 of 20 (mark 80%). That passes. Scored again afterwards, with each polar cell's own permittivity: 20 changes are off by 24%, 26% and 26% of their mean size; the sign is right in 20, 19 and 20 of 20.", "1/ε with doping or alloying, in rutile, perovskites and MgO, where Al in rutile has only a sign, in r²SCAN+rVV10, PBEsol and the LDA: 7 changes are off by 132%, 122% and 136% of their mean size (mark 50%); the sign is right in 8, 5 and 7 of 10 (mark 80%). That misses. Scored again afterwards, with each polar cell's own permittivity: 7 changes are off by 62%, 72% and 63% of their mean size; the sign is right in 8, 6 and 7 of 10.", "Whether a crystal, alloy or strained film is ferroelectric when cold, in r²SCAN+rVV10, PBEsol and the LDA: it's right in 17, 15 and 17 of 19 (mark 80%). That passes.", "SrTiO₃'s permittivity between ±1 MV/cm at room temperature, from a fit that is probably extrapolated, and which of two directions in rutile a field lowers more, in r²SCAN+rVV10, PBEsol and the LDA: 1 value is off by 39%, 54% and 17%, or with signs 39%, 54% and 17% (mark 30%); the sign is right in 1, 1 and 1 of 1 (mark 100%). That misses.", "Undoped oxides' soft modes at room temperature, in r²SCAN+rVV10, PBEsol and the LDA: 11 values are off by a mean 17%, 27% and 15%, or with signs −14%, −27% and −9% (mark 15%). That misses.", "Undoped oxides' lattice constants at room temperature, in r²SCAN+rVV10, PBEsol and the LDA: 12 values are off by a mean 0.2%, 0.3% and 1.2%, or with signs −0.2%, −0.3% and −1.2% (mark 0.5%). That passes.", "Undoped oxides' optical permittivity, which for the first method is PBEsol's on its structure, in r²SCAN+rVV10, PBEsol and the LDA: 7 values are off by a mean 15%, 16% and 15%, or with signs 15%, 16% and 15% (mark 10%). That misses.", "Undoped oxides' gaps, mostly optical ones, in HSE06, the dielectric-dependent hybrid, r²SCAN+rVV10, PBEsol and the LDA: 18 values are off by a mean 8%, 6%, 29%, 42% and 40%, or with signs −2.6%, 3.0%, −29%, −42% and −40% (mark 10%); 11 changes are off by 38%, 20%, 38%, 48% and 43% of their mean size (mark 50%); the sign is right in 10, 11, 10, 9 and 10 of 11 (mark 80%). That passes.", "A ferroelectric cell's permittivity is that of one frozen domain. So a dopant or strain that makes it more polar can lower it here, and yet raise it at room temperature, by bringing the Curie point nearer. No such permittivity has a check against measurements.", "A finer k-mesh moved a soft mode's force constant by up to 0.1 eV/Å² in rutile, anatase and SrTiO₃, which is about 3% of a permittivity of 100, and 30% of one of 1,000. Equivalent axes can differ by as much. Four cases were repeated whole on finer meshes, which moved their gaps by under 1%.", "In the first 63 repeats in Quantum ESPRESSO, with other potentials, PBEsol's 1/ε differed by a median 3%. Soft crystals differed more: KTaO₃'s permittivity was about 330 here and 2,500 there, and BaO's 109 and 75.", "A doped cell is one arrangement, and not an average over them. So the arrangement, and the cell's shape, can decide the sign of a change, and of a trend with the share.", "The learned potential slightly favours polar forms. Of the first 135 cells that were searched again from another seed, two ended lower, by 1 and 4 meV per formula unit. "], "doubts": ["Some of these results are doubtful; see the notes after them."], "optical_permittivity_along_a_b_c": {"LDA": [5.88, 5.87, 5.69]}, "soft_mode_along_a_b_c_per_cm": {"r²SCAN+rVV10": [59, 57, 180], "LDA": [107, 73, 238]}, "its_share_of_the_ions'_permittivity": {"r²SCAN+rVV10": [0.14, 0.28, 0.19], "LDA": [0.22, 0.11, 0.11]}, "gap_eV": {"r²SCAN+rVV10": 2.24, "LDA": 1.88, "HSE06": 3.37, "dielectric-dependent hybrid": 3.38}, "dielectric-dependent_hybrid's_share_of_exact_exchange": 0.172, "space_group": {"r²SCAN+rVV10": "P1, with a polar distortion", "PBEsol": "P1, with a polar distortion", "LDA": "P1, with a polar distortion"}, "a_b_c_A": {"r²SCAN+rVV10": [3.894, 3.89, 35.661], "LDA": [3.855, 3.847, 35.232]}, "angles_deg": {"r²SCAN+rVV10": [90.0, 90.1, 90.0], "LDA": [89.9, 90.2, 89.9]}, "volume_per_formula_unit_A3": {"r²SCAN+rVV10": 270.1, "LDA": 261.24}, "polarisation_of_the_ions'_shifts_by_formal_charges_uC_per_cm2": {"r²SCAN+rVV10": 3.2, "LDA": 2.7}, "what_explains_them_in_r²SCAN+rVV10": {"by_element": {"Sr": {"shortest_bond_A": 2.425, "coordination": 10.6, "largest_shift_A": 0.05}, "Ca": {"shortest_bond_A": 2.415, "coordination": 7.2, "largest_shift_A": 0.17}, "Ti": {"shortest_bond_A": 1.902, "coordination": 6.0, "largest_shift_A": 0.1}, "O": {"largest_shift_A": 0.27}}, "framework's_bonds": {"ideal": 48, "lost": 0, "new": 0}, "valence_edge": {"elements'_shares": {"O": 0.98}}, "conduction_edge": {"elements'_shares": {"Ti": 0.95}}}, "changes": {"from": "Ruddlesden–Popper Sr₅Ti₄O₁₃, stress-free", "the permittivity between fields of ±1 MV/cm along the most polarisable axis": {"r²SCAN+rVV10": -4.0, "LDA": -5.0, "methods_agree_on_the_sign": "too close to tell"}, "the gap, in eV": {"r²SCAN+rVV10": -0.01, "LDA": 0.04, "HSE06": -0.01, "dielectric-dependent hybrid": -0.01, "methods_agree_on_the_sign": "too close to tell"}}, "r²SCAN+rVV10_structure": {"cell_A": [[3.895, 3.891, -0.004], [3.893, -3.889, -0.005], [-1.929, -1.948, -17.828]], "fractional_positions": {"Sr": "0.2146 0.5000 0.4272; 0.1087 0.5013 0.2169; 0.0010 0.5009 0.0001; 0.7115 0.9990 0.4273; 0.6093 0.0014 0.2169; 0.3902 0.9982 0.7828; 0.5003 0.0004 0.9999; 0.7872 0.4990 0.5732; 0.8918 0.4995 0.7835", "Ca": "0.2676 0.9788 0.5762", "Ti": "0.3306 0.4938 0.6697; 0.4453 0.4984 0.8900; 0.1651 0.0011 0.3305; 0.8298 0.9950 0.6699; 0.0558 0.0006 0.1098; 0.9441 0.0000 0.8904; 0.6646 0.4998 0.3291; 0.5549 0.5016 0.1091", "O": "0.0775 0.2611 0.6733; 0.1001 0.7609 0.6792; 0.2060 0.2420 0.8891; 0.1843 0.7421 0.8843; 0.2651 0.5315 0.5627; 0.4125 0.4882 0.7812; 0.4128 0.2482 0.3255; 0.5646 0.2340 0.6620; 0.2975 0.2591 0.1109; 0.7100 0.2617 0.8968; 0.2300 0.0013 0.4413; 0.8181 0.9895 0.5628; 0.0972 0.0034 0.2187; 0.8729 0.0164 0.7812; 0.0166 0.9924 0.9998; 0.4110 0.7493 0.3253; 0.5956 0.7416 0.6709; 0.3159 0.7591 0.1135; 0.6879 0.7613 0.8919; 0.9143 0.7509 0.3297; 0.9160 0.2499 0.3301; 0.8128 0.7420 0.1074; 0.7946 0.2422 0.1048; 0.7078 0.4975 0.4372; 0.6215 0.4963 0.2183; 0.4852 0.5097 0.9998"}}, "notes_on_the_results": {"doubts": ["In PBEsol a vibration that carries a dipole is so soft that the static permittivity along b (the most polarisable axis in PBEsol) is uncertain by more than 20%.", "The functionals differ more than twofold on the static permittivity along b (the most polarisable axis in PBEsol).", "In r²SCAN+rVV10, PBEsol and the LDA the cell is polar, so its permittivity may be a frozen ferroelectric's, and far from that at room temperature."]}, "run_times": ["a search with the learned potential PET-MAD (44 atoms): 256 s on 16 vCPUs (Intel Xeon).", "PBEsol relaxation in VASP, 6 runs (44 atoms): 695 to 1,521 s each on 32 vCPUs (AMD EPYC, Intel Xeon).", "PBEsol forces on displaced atoms in VASP, 43 runs (44 atoms): 973 to 2,799 s each on 32 vCPUs (AMD EPYC, Intel Xeon).", "r²SCAN+rVV10 relaxation in VASP, 3 runs (44 atoms): 2,859 to 3,036 s each on 32 vCPUs (AMD EPYC, Intel Xeon).", "PBEsol permittivity and Born charges by perturbation theory in VASP, 2 runs (44 atoms): 5,005 to 6,503 s each on 32 vCPUs (AMD EPYC).", "r²SCAN+rVV10 forces on displaced atoms in VASP, 32 runs (44 atoms): 817 to 2,348 s each on 32 vCPUs (AMD EPYC, Intel Xeon).", "r²SCAN+rVV10 relaxation under constant forces in VASP, 6 runs (44 atoms): 2,708 to 4,918 s each on 32 vCPUs (AMD EPYC, Intel Xeon).", "r²SCAN+rVV10 levels on a fine mesh in VASP (44 atoms): 1,125 s on 32 vCPUs (AMD EPYC).", "PBEsol relaxation under constant forces in VASP, 5 runs (44 atoms): 1,070 to 2,224 s each on 32 vCPUs (AMD EPYC, Intel Xeon).", "PBEsol levels on a fine mesh in VASP, 2 runs (44 atoms): 341 to 564 s each on 32 vCPUs (AMD EPYC, Intel Xeon).", "LDA relaxation in VASP, 2 runs (44 atoms): 1,236 to 1,305 s each on 32 vCPUs (AMD EPYC, Intel Xeon).", "LDA forces on displaced atoms in VASP, 12 runs (44 atoms): 533 to 2,409 s each on 32 vCPUs (AMD EPYC, Intel Xeon).", "LDA permittivity and Born charges by perturbation theory in VASP (44 atoms): 6,946 s on 32 vCPUs (AMD EPYC).", "LDA relaxation under constant forces in VASP, 3 runs (44 atoms): 1,008 to 1,293 s each on 32 vCPUs (AMD EPYC, Intel Xeon).", "LDA levels on a fine mesh in VASP (44 atoms): 533 s on 32 vCPUs (AMD EPYC).", "HSE06 single point in VASP (44 atoms): 2,219 s on 32 vCPUs (Intel Xeon).", "dielectric-dependent hybrid single point in VASP (44 atoms): 4,725 s on 32 vCPUs (AMD EPYC)."]}